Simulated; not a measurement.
{"formula": "C16H17N", "space_group": "P2_1", "property": "orbital make-up of the electronic states", "method": {"name": "r²SCAN+rVV10, with Löwdin's projections of the states", "program": "our DFT code", "known_error": "In our tests on 61 crystals, our DFT code and VASP agreed within 0.05 eV on a centre and 1 point on a share nine times in ten, but another choice of orbitals often changes a share by 10 to 60% of itself, and typically moves a centre by 0.1 eV, or by 0.3 for an early metal's d and 0.7 for a metal's p."}, "notes": ["Our DFT code projects the states on free atoms' orbitals, made orthogonal by Löwdin's method, and our own script averages over energy, so counts and shares are approximate.", "A shell's centre is the mean energy of the middle 80% of its filled states, over all its element's atoms, and its marks are the means around their 10% and 90% points. Its count includes its share of the bonds, so a formally empty shell has one too.", "Energies are from the valence-band top, and states are counted down to −12 eV. A shell may have gaps between its marks, so its centre is a mean and needn't be a level. Weight in a distant band can pull a mark far out, and the centre too.", "The shares of the highest filled and the lowest empty state are means over any states that are degenerate with them. Those within 0.3 eV can differ, since a flatter band nearby can outweigh that state.", "The rest of the states lies in shells that aren't named, such as most elements' outer s, or in no orbital, as between the atoms.", "The remaining notes are on the crystal's structure and ground state.", "In a crystal of molecules, the gap in r²SCAN+rVV10 was typically 35 to 45% narrower than by G₀W₀ in our tests."], "caution": "Some of these results are doubtful; see the notes after them.", "structure": {"cell": {"a": 7.633, "b": 8.63, "c": 9.474, "beta": 98.39}, "sites": [["C", "2a", 0.004, 0, 0.3395], ["C", "2a", 0.034, 0.8185, 0.6941], ["C", "2a", 0.1172, 0.2577, 0.3863], ["C", "2a", 0.1389, 0.0978, 0.4027], ["C", "2a", 0.1463, 0.5609, 0.7421], ["C", "2a", 0.1656, 0.7202, 0.76], ["C", "2a", 0.1899, 0.1858, 0.9157], ["C", "2a", 0.2451, 0.1041, 0.0407], ["C", "2a", 0.2832, 0.1734, 0.8003], ["C", "2a", 0.2814, 0.6374, 0.2854], ["C", "2a", 0.3065, 0.03, 0.4749], ["C", "2a", 0.3953, 0.0108, 0.0497], ["C", "2a", 0.4334, 0.0802, 0.8088], ["C", "2a", 0.4643, 0.5626, 0.3154], ["C", "2a", 0.4781, 0.0652, 0.4231], ["C", "2a", 0.489, 0.9995, 0.9351], ["H", "2a", 0.0193, 0.8756, 0.3529], ["H", "2a", 0.0495, 0.9428, 0.706], ["H", "2a", 0.0733, 0.259, 0.9079], ["H", "2a", 0.1714, 0.1127, 0.1297], ["H", "2a", 0.2207, 0.3336, 0.4371], ["H", "2a", 0.2103, 0.622, 0.3767], ["H", "2a", 0.2032, 0.5853, 0.1918], ["H", "2a", 0.2486, 0.484, 0.793], ["H", "2a", 0.2389, 0.2345, 0.7016], ["H", "2a", 0.282, 0.7675, 0.825], ["H", "2a", 0.2964, 0.9134, 0.517], ["H", "2a", 0.2942, 0.7613, 0.2661], ["H", "2a", 0.3957, 0.4244, 0.0573], ["H", "2a", 0.4386, 0.9447, 0.1459], ["H", "2a", 0.4253, 0.472, 0.5714], ["H", "2a", 0.4462, 0.4372, 0.3319], ["H", "2a", 0.4784, 0.1463, 0.3355], ["N", "2a", 0.4383, 0.1315, 0.5555]], "relaxed_in": "r²SCAN+rVV10", "starting_structure": "a measured one from the Crystallography Open Database"}, "values": {"filled_shells": {"C 2p": {"electrons_per_atom": 2.9, "centre_eV": -4.42, "lower_mark_eV": -9.1, "upper_mark_eV": -0.7}, "H 1s": {"electrons_per_atom": 0.7, "centre_eV": -5.47, "lower_mark_eV": -10.1, "upper_mark_eV": -2.6}, "N 2p": {"electrons_per_atom": 3.5, "centre_eV": -3.36, "lower_mark_eV": -9.4, "upper_mark_eV": -0.2}}, "shares_within_0.3_eV_of_the_valence_band_top_percent": {"C 2p": 61, "N 2p": 28, "H 1s": 6, "the rest": 5}, "shares_within_0.3_eV_of_the_conduction_band_bottom_percent": {"C 2p": 88, "H 1s": 2, "N 2p": 1, "the rest": 9}, "shares_of_the_highest_filled_state_percent": {"C 2p": 49, "N 2p": 38, "H 1s": 7, "the rest": 6}, "shares_of_the_lowest_empty_state_percent": {"C 2p": 86, "H 1s": 3, "the rest": 11}}, "ground_state": {"method": "r²SCAN+rVV10", "program": "our DFT code", "energy_above_hull_meV_per_atom": 169, "magnetic_order": "none"}, "notes_on_the_results": {"notes": ["What a shell has below the lowest energy that is counted, as in the 2s bands of N, O and F, is left out, so its count can be short. That limit may run through a band here, so the marks and centres of H 1s may depend on it.", "The remaining notes are on the crystal's structure and ground state.", "Its volume ends 6% smaller than in the measured structure from which it began. The calculation leaves out thermal and zero-point expansion."]}, "run_times": {"this_property": ["Our DFT code, r²SCAN+rVV10 single point with density of states (68 atoms, 36 k-points, 336-point k-mesh for the density of states): 4.8 min on 16 vCPUs (Intel Xeon)."]}}